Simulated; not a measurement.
{"formula": "Rh5IrZn4", "space_group": "P4/mmm", "property": "Mössbauer parameters", "of": {"nucleus": "193Ir"}, "method": {"name": "r²SCAN", "program": "dft", "known_error": "These runs use's own PAW data, which differ from the ground state's."}, "notes": ["Spin–orbit coupling is left out, which can move the gradients at and beside Ir. In our tests it moved some heavy elements' by next to nothing, and Bi's in Bi₂Se₃ by over half."], "structure": {"cell": {"a": 2.889, "c": 16.083}, "sites": [["Rh", "1a", 0, 0, 0], ["Rh", "2g", 0, 0, 0.1931], ["Rh", "2g", 0, 0, 0.3909], ["Ir", "1d", 0.5, 0.5, 0.5], ["Zn", "2h", 0.5, 0.5, 0.0966], ["Zn", "2h", 0.5, 0.5, 0.2895]], "relaxed_in": "r²SCAN", "starting_structure": "a calculated one from the Alexandria database"}, "values": {"sites": {"Ir": {"isomer_shift_mm_per_s": 0.14, "quadrupole_splitting_mm_per_s": -2.11, "Vzz_1e21_V_per_m2": -13.7, "asymmetry": 0, "Vzz_axis": "along c"}}}, "ground_state": {"method": "r²SCAN", "program": "dft", "energy_above_hull_meV_per_atom": 53, "magnetic_order": "none"}, "notes_on_the_results": {"notes": ["The parameters are for atoms at rest. Velocities are for the γ ray of 73 keV. The splitting has the sign of eQVzz, for the ground level's tabulated quadrupole moment Q of +751 mb (Stone, IAEA, INDC(NDS)-0833, 2021).", "By Löwdin's projections in the DFT code, Ir's d orbitals hold 7.83 electrons, and dxy + dx²−y² − (dxz + dyz)/2 − dz² is −0.17, with z along the axis of Vzz. These counts move charge from anions to cations, so they compare only between sites with like neighbours, and to about 0.03 electron. A positive imbalance makes Vzz more positive, but uneven p orbitals, which aren't counted, often outweigh it.", "The isomer shift is against Ir metal, from the density at the nucleus by a straight line that is fitted to the measured shifts of 7 sites. So few sites make the known error itself unsure, and five of them are complex ions, which we calculated in salts of our own choice."]}, "run_times": {"this_property": ["r²SCAN single point with electric field gradients (10 atoms, 3,136 k-points): 75 s on 4 vCPUs (Intel Xeon).", "r²SCAN single point with electric field gradients on a coarser k-mesh as a check (10 atoms, 1,452 k-points): 42 s on 4 vCPUs (Intel Xeon).", "r²SCAN single point (10 atoms, 676 k-points): 31 s on 4 vCPUs (AMD EPYC).", "Together these used 9.9 vCPU-minutes."]}}